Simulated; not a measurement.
{"formula": "FeRh4Al3", "space_group": "P4/mmm", "property": "plasma frequency and Fermi velocity", "method": {"name": "r²SCAN", "program": "The DFT code and BoltzTraP2 26.3.1", "known_error": "In our tests on 28 metals, its plasma frequencies missed the measured ones by 13% in the median and were mostly too high, most of all in the magnets Fe and FeSn, at 1.7 and 2.6 times the measured."}, "notes": ["BoltzTraP2 interpolated the bands from 243 irreducible k-points. The sums over the Fermi surface are at 300 K, without spin–orbit coupling. The plasma frequency is Drude's, unscreened. All electrons are taken to have one mean free path λ, which isn't calculated. Correlations that make electrons heavier are left out.", "These are the figures of the magnetic order that is given, and can change much with that order.", "The remaining notes are on the crystal's structure and ground state.", "r²SCAN puts the magnetic metals Cr, Fe and Co too low in energy beside many of their compounds, so one that has been made can seem unstable, most of all where that element is among its competing phases.", "r²SCAN can give a metal moments that are too large, or that the real one lacks, and can choose the wrong order."], "caution": "The crystal's structure or ground state is in some doubt; see the notes after the results.", "structure": {"cell": {"a": 4.216, "c": 5.965}, "sites": [["Fe", "1a", 0, 0, 0], ["Rh", "4i", 0, 0.5, 0.2506], ["Al", "1b", 0, 0, 0.5], ["Al", "1c", 0.5, 0.5, 0], ["Al", "1d", 0.5, 0.5, 0.5]], "relaxed_in": "r²SCAN", "starting_structure": "a calculated one from the Alexandria database"}, "values": {"plasma_frequency_eV": 2.27, "rms_fermi_velocity_1e5_m_per_s": 3.22, "resistivity_times_mean_free_path_1e-16_ohm_m2": 35.2, "lowest_plasma_frequency_eV": 1.89, "highest_plasma_frequency_eV": 2.44, "resistivity_times_mean_free_path_along_best_axis_1e-16_ohm_m2": 31.1, "resistivity_times_mean_free_path_along_worst_axis_1e-16_ohm_m2": 47.9}, "ground_state": {"method": "r²SCAN", "program": "dft", "energy_above_hull_meV_per_atom": 6, "magnetic_order": "antiferromagnetic"}, "notes_on_the_results": {"notes": ["The plasma frequency is 2.44 eV in the ab plane and 1.89 along c, with a root mean square of 2.27. On their own k-mesh, these sums have 0.25 states per eV and atom at the Fermi level.", "The resistivity times λ is 31.1 × 10⁻¹⁶ Ω m² in the ab plane and 47.9 along c, with a harmonic mean of 35.2.", "The remaining notes are on the crystal's structure and ground state.", "The crystal lies 6 meV per atom above another structure of this formula, one from our own calculations in space group Im-3m."]}, "run_times": {"this_property": ["r²SCAN single point with band energies, 5 runs (16 atoms, 432 k-points, spin-polarised): from 17 s (bands at 50 k-points) to 47 s (bands at 320 k-points) on 16 vCPUs (AMD EPYC), summing to 2.8 min.", "BoltzTraP2, band interpolation and Boltzmann transport, 3 runs (16 atoms, 22 bands): from 6 s (50 irreducible k-points) to 7 s (243 irreducible k-points) on 4 vCPUs (Intel Xeon), summing to 19 s.", "Together these used 46 vCPU-minutes."]}}